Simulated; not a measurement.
{"formula": "NaIn(CO3)2", "space_group": "R-3", "property": "Bader charges", "method": {"name": "r²SCAN, with Bader's analysis of the density", "program": "our DFT code", "known_error": "In our tests on over 100 crystals, our DFT code's and VASP's mean charges of an element differed by 0.01 e in the median, and by about 0.3 e at most, in perchlorates, where our DFT code's match a calculation with all the electrons."}, "notes": ["A Bader charge is not an oxidation state: in a salt it's usually smaller, and in an alloy it also counts how the atoms share the space.", "Our own script averages the atoms' charges, and gives any maximum of the density on a bond between two like atoms of a non-metal or metalloid to those atoms.", "The remaining notes are on the crystal's structure and ground state.", "The gap in r²SCAN is typically 20 to 30% too narrow, by our tests."], "values": {"mean_charges_e": {"Na": 0.9, "In": 2.09, "C": 2.38, "O": -1.29}, "mean_basin_volumes_Å3": {"Na": 8.2, "In": 11.5, "C": 3.1, "O": 14.3}}, "structure": {"cell": {"a": 4.867, "c": 16.334}, "sites": [["Na", "3a", 0, 0, 0], ["In", "3b", 0, 0, 0.5], ["C", "6c", 0, 0, 0.2418], ["O", "18f", 0.0143, 0.2708, 0.2428]], "relaxed_in": "r²SCAN", "starting_structure": "a calculated one from the Alexandria database"}, "ground_state": {"method": "r²SCAN", "program": "our DFT code", "energy_above_hull_meV_per_atom": 0, "magnetic_order": "none"}, "run_times": {"this_property": ["Our DFT code, r²SCAN single point with Bader charges (10 atoms, 432 k-points): 18 s on 4 vCPUs (Intel Xeon)."]}}